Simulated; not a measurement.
{"formula": "C10H11N3O", "space_group": "Cc", "property": "band gap under pressure", "method": {"name": "r²SCAN+rVV10, from cells of slightly less and more volume with the shape and atoms relaxed, at 0 K", "program": "dft", "known_error": "In our tests of r²SCAN on nine mostly stiff crystals without moments, the gap's dE/d ln V was on average 1.0 eV from the measured one and its dE/dP 7 meV per GPa, though a soft crystal's error per GPa can be many times that."}, "notes": ["Its molecules, chains or layers are only weakly bound to one another, so the modulus, and any slope per GPa, is rough.", "The remaining notes are on the crystal's structure and ground state.", "In a crystal of molecules, the gap in r²SCAN+rVV10 was typically 35 to 45% narrower than by G₀W₀ in our tests."], "caution": "The crystal's structure or ground state is in some doubt; see the notes after the results.", "structure": {"cell": {"a": 8.799, "b": 12.635, "c": 8.866, "beta": 109.35}, "sites": [["C", "4a", 0, 0.0027, 0], ["C", "4a", 0.0105, 0.4071, 0.3796], ["C", "4a", 0.0986, 0.3822, 0.531], ["C", "4a", 0.1037, 0.0965, 0.067], ["C", "4a", 0.1395, 0.1736, 0.9715], ["C", "4a", 0.1714, 0.106, 0.2323], ["C", "4a", 0.2005, 0.4602, 0.6328], ["C", "4a", 0.2361, 0.2583, 0.0454], ["C", "4a", 0.262, 0.1951, 0.2948], ["C", "4a", 0.4115, 0.1675, 0.7577], ["H", "4a", 0.0157, 0.4884, 0.3408], ["H", "4a", 0.0986, 0.3023, 0.5766], ["H", "4a", 0.0957, 0.1681, 0.8423], ["H", "4a", 0.1503, 0.0456, 0.3094], ["H", "4a", 0.1988, 0.4605, 0.083], ["H", "4a", 0.2701, 0.3184, 0.9749], ["H", "4a", 0.31, 0.2074, 0.4231], ["H", "4a", 0.2888, 0.1374, 0.7017], ["H", "4a", 0.3731, 0.4062, 0.3005], ["H", "4a", 0.4069, 0.2464, 0.8059], ["H", "4a", 0.4637, 0.1746, 0.6615], ["O", "4a", 0.0167, 0.0815, 0.5733], ["N", "4a", 0.2934, 0.2709, 0.2041], ["N", "4a", 0.2951, 0.4378, 0.7751], ["N", "4a", 0.3895, 0.4806, 0.3534]], "relaxed_in": "r²SCAN+rVV10", "starting_structure": "a measured one from the Crystallography Open Database"}, "values": {"gap_slope_with_pressure_meV_per_GPa": -151, "gap_slope_with_log_volume_eV": 1.55, "least_direct_gap_slope_with_log_volume_eV": 1.55, "hydrostatic_bulk_modulus_GPa": 10.3}, "ground_state": {"method": "r²SCAN+rVV10", "program": "dft", "energy_above_hull_meV_per_atom": 244, "band_gap_eV": 2.59, "magnetic_order": "none"}, "notes_on_the_results": {"notes": ["With 2% less and more volume (steps of 0.02 in ln V), and the shape and atoms relaxed, the pressure changes by +0.22 and −0.19 GPa, which is a bulk modulus of 10.3 GPa. Each 1% of volume changes a by 0.63%, b by 0.18% and c by 0.47%, and the angles too.", "The r²SCAN+rVV10 gap changes by −31 meV when squeezed and by +31 meV when stretched, so dE/d ln V is 1.55 eV and dE/dP is −150.6 meV per GPa.", "The gap stays direct, so the least direct gap has nearly the same slope.", "The remaining notes are on the crystal's structure and ground state.", "Its volume ends 9% smaller and its cell's a ends 8% shorter than in the measured structure from which it began. The calculation leaves out thermal and zero-point expansion."]}, "run_times": {"this_property": ["r²SCAN+rVV10 relaxation in a fixed cell, 7 runs (50 atoms, 84 k-points): from 24 s (1 step) to 76 s (9 steps) on 16 vCPUs (AMD EPYC), summing to 6.3 min.", "r²SCAN+rVV10 single point with band energies, 3 runs (50 atoms, 3×3×3 k-mesh, bands at 50 k-points): 15 to 31 s each on 16 vCPUs, summing to 61 s.", "Together these used 1.9 vCPU-hours."]}}